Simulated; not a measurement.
{"material": "amorphous Ta₇₉Nb₂₁ oxide", "family": "optical oxide films and glasses", "design": {"base": "Ta", "second": "Nb", "second_percent": 21, "third": null, "third_percent": 0, "fourth": null, "fourth_percent": 0}, "nominal_atomic_percent": {"Nb": 6.0, "O": 71.43, "Ta": 22.57}, "method": "One cell of this glass, which learned potentials quenched from the melt and DFT then relaxed. One cell's values scatter about the glass's. Springs kept the hot anions from pairing. So fast a quench leaves more disorder than a real glass has, and the composition may really crystallise or unmix. VASP then calculated the cells in r²SCAN+rVV10 at one k-point, without spin. A cell counts as relaxed if no force is over 0.15 eV/Å. A learned potential proposes how the ions follow a strain or a field, and directions in which it slides are pinned. That can leave one cell's modulus a fifth too high. The moduli are Voigt's averages, an upper bound. Neighbours are counted within 1.32 times the cation's usual distance to its three nearest anions, and their means are over the cations. The mean bond length averages each kind of bond's median. The formation energy is from the elements' crystals and molecules, whose runs had their own cutoff and k-meshes, with no correction. The electrons' responses are plain r²SCAN's. The spectrum is of independent electrons on a finer mesh, with the empty bands raised by HSE06's shift. Tauc's line is fitted where α is 30,000 to 200,000 per cm, and no gap is given where it ends well below the cells' lowest transitions. The index is at 633 nm, from ε∞ in a finite field, with that spectrum's dispersion.", "check_against_measurements": {"summary": "Against measurements on dense films and bulk glasses of oxides and oxynitrides, this method's mean error, and its root-mean-square error in a change, were: density 1% low and 5% (45 cases); Young's modulus 18% low and 21% (29 cases); index 1% high and 3% (34 cases); dielectric constant κ 3% low and 37% (76 cases); Tauc gap 13% low and 23% (31 cases, and 1 with no value). Over amorphous materials of all sorts, they were 1% high and 2% for 50 bond lengths, and 1% high and 13% for 53 coordination numbers. No formation energy or thermal conductivity was compared.", "properties": {"density": {"bar": "met", "least_change_taken_as_resolved": "12%"}, "Young's modulus": {"bar": "missed, with an error in a change of 21% (23% among films), against a bar of 11% and 64% for predicting no change", "least_change_taken_as_resolved": "26%"}, "refractive index": {"bar": "missed, with an error in a change of 4.1% among films, against a bar of 3.5% and 19% for predicting no change", "least_change_taken_as_resolved": "7%"}, "dielectric constant κ": {"bar": "missed, with an error in a change of 37% (45% among films), against a bar of 15% and 90% for predicting no change", "least_change_taken_as_resolved": "57%"}, "Tauc gap": {"bar": "missed, with an error in a change of 23%, against a bar of 9% and 39% for predicting no change", "least_change_taken_as_resolved": "26%"}, "mean bond length": {"bar": "missed, with an error in a change of 2.7% among films, against a bar of 2% and 22% for predicting no change", "least_change_taken_as_resolved": "4%"}, "mean coordination number": {"bar": "missed, with an error in a change of 13% (15% among films), against a bar of 10% and 69% for predicting no change", "least_change_taken_as_resolved": "17%"}}}, "atoms_in_the_cell": {"Nb": 6, "O": 70, "Ta": 22}, "density_g_per_cm3": 6.891, "youngs_modulus_gpa": 80.4, "mean_coordination": 5.714, "mean_bond_length_angstrom": 1.954, "formation_energy_ev_per_atom": -2.985, "static_dielectric_constant": 21.079, "refractive_index": 2.148, "tauc_gap_ev": 4.481, "bulk_modulus_gpa": 65.581, "shear_modulus_gpa": 31.026, "electronic_dielectric_constant": 4.407, "hse06_gap_between_levels_at_gamma_ev": 4.566, "failures": [], "structure_from_the_learned_potential": {"cubic_cell_side_angstrom": 11.202, "positions_angstrom": {"Nb": [[7.21, 9.167, 2.825], [5.44, 7.069, 0.179], [9.086, 8.123, 10.552], [0.644, 6.54, 10.993], [5.98, 4.708, 8.176], [2.811, 4.278, 8.912]], "O": [[7.225, 8.541, 6.616], [0.536, 1.945, 0.378], [3.107, 1.398, 10.599], [2.212, 7.469, 2.777], [4.172, 0.415, 3.524], [6.109, 6.058, 6.999], [7.984, 1.717, 4.879], [2.194, 1.213, 2.325], [0.012, 6.816, 7.534], [6.029, 9.691, 4.141], [7.67, 6.709, 11.066], [1.41, 5.647, 9.405], [2.807, 2.899, 4.625], [3.259, 9.987, 0.978], [7.711, 7.619, 3.952], [8.59, 7.488, 8.539], [1.028, 0.478, 8.121], [6.695, 5.359, 4.717], [7.649, 0.005, 7.906], [10.613, 7.902, 0.442], [5.748, 0.587, 10.376], [0.801, 2.314, 6.246], [9.079, 3.751, 0.053], [2.302, 7.318, 5.795], [9.556, 9.876, 6.382], [9.704, 1.802, 2.073], [3.667, 3.859, 10.465], [10.928, 8.171, 4.394], [1.738, 5.239, 3.956], [4.587, 5.516, 3.183], [10.408, 4.095, 7.942], [7.261, 9.352, 9.711], [1.086, 9.805, 5.863], [6.825, 3.114, 7.289], [1.179, 5.504, 1.148], [0.941, 10.033, 3.221], [7.951, 4.878, 8.863], [8.929, 6.089, 6.287], [9.361, 1.714, 7.028], [6.108, 7.894, 1.716], [3.531, 6.075, 8.26], [4.023, 9.46, 6.605], [4.385, 3.668, 7.957], [2.964, 3.751, 2.035], [3.3, 10.645, 8.953], [8.512, 0.736, 11.074], [5.386, 2.954, 3.763], [3.242, 9.471, 4.099], [6.456, 10.584, 1.629], [4.96, 2.145, 1.41], [9.751, 9.45, 9.325], [8.885, 9.927, 3.514], [4.65, 8.485, 10.455], [3.923, 6.298, 0.794], [5.871, 0.566, 6.047], [6.355, 3.279, 10.211], [1.966, 7.833, 10.84], [1.784, 4.816, 6.808], [10.437, 0.759, 4.445], [1.528, 2.855, 8.907], [2.088, 8.603, 8.361], [10.723, 3.629, 4.452], [3.134, 0.485, 6.039], [1.251, 10.492, 10.647], [6.507, 4.878, 1.265], [10.496, 1.568, 9.571], [10.079, 6.17, 10.026], [5.751, 5.694, 9.88], [8.107, 3.655, 3.17], [8.332, 9.191, 0.782]], "Ta": [[4.627, 10.588, 5.267], [7.13, 10.674, 11.085], [9.449, 2.391, 3.849], [2.893, 5.638, 2.425], [4.823, 2.214, 10.837], [7.403, 6.885, 5.651], [1.346, 1.049, 10.067], [8.38, 9.456, 7.883], [3.659, 2.328, 3.037], [7.502, 4.784, 10.792], [1.341, 3.899, 5.239], [1.961, 6.867, 7.588], [10.377, 10.088, 4.675], [7.434, 1.49, 6.666], [6.337, 4.424, 3.181], [10.947, 2.287, 7.758], [9.689, 5.892, 8.1], [9.851, 2.044, 0.206], [1.594, 8.296, 4.331], [2.321, 10.476, 7.194], [2.894, 9.401, 10.316], [2.646, 10.635, 2.608]]}}, "structure_relaxed_by_dft": {"cubic_cell_side_angstrom": 11.089, "positions_angstrom": {"Nb": [[7.193, 9.1, 2.768], [5.394, 7.073, 0.082], [8.983, 8.08, 10.451], [0.589, 6.5, 10.96], [5.889, 4.657, 8.038], [2.758, 4.256, 8.87]], "O": [[7.156, 8.381, 6.51], [0.648, 2.016, 0.296], [3.077, 1.461, 10.704], [2.358, 7.484, 2.527], [4.154, 0.362, 3.414], [5.944, 5.953, 6.759], [7.929, 1.478, 4.765], [2.056, 1.14, 2.517], [0.019, 6.843, 7.526], [6.017, 9.608, 4.159], [7.546, 6.698, 10.962], [1.381, 5.59, 9.369], [2.758, 3.085, 4.608], [3.257, 9.912, 0.956], [7.54, 7.476, 3.815], [8.455, 7.418, 8.475], [0.884, 0.471, 7.903], [6.852, 5.094, 4.551], [7.52, 11.087, 7.768], [10.498, 7.879, 0.516], [5.645, 0.622, 10.36], [0.778, 2.447, 6.134], [9.057, 3.736, 0.081], [2.485, 7.296, 5.826], [9.495, 9.698, 6.336], [9.791, 1.556, 2.039], [3.636, 3.898, 10.418], [10.844, 7.86, 4.363], [1.692, 5.626, 4.016], [4.571, 5.333, 3.133], [10.352, 4.083, 7.942], [7.203, 9.271, 9.667], [1.049, 9.543, 5.797], [6.763, 3.155, 7.12], [1.088, 5.439, 1.219], [0.892, 9.741, 3.203], [7.891, 4.836, 8.735], [8.874, 6.021, 6.204], [9.227, 1.781, 6.927], [5.972, 7.934, 1.615], [3.525, 6.032, 8.242], [4.009, 9.484, 6.668], [4.314, 3.605, 7.895], [2.753, 3.691, 2.059], [3.001, 10.828, 8.933], [8.431, 0.786, 10.941], [5.26, 2.8, 3.96], [3.205, 9.281, 4.106], [6.444, 10.622, 1.724], [4.973, 2.403, 1.543], [9.687, 9.351, 9.223], [8.863, 9.734, 3.492], [4.563, 8.464, 10.226], [3.907, 6.198, 0.722], [5.671, 0.663, 5.997], [6.29, 3.283, 10.067], [1.941, 7.764, 10.766], [1.716, 4.881, 6.74], [10.436, 0.646, 4.465], [1.571, 2.772, 8.764], [2.106, 8.598, 8.335], [10.61, 3.604, 4.237], [2.948, 0.458, 5.792], [1.137, 10.38, 10.637], [6.504, 4.8, 1.249], [10.426, 1.486, 9.466], [9.926, 6.149, 9.985], [5.725, 5.678, 9.724], [7.989, 3.277, 2.975], [8.237, 9.139, 0.857]], "Ta": [[4.59, 10.46, 5.17], [7.064, 10.631, 11.034], [9.422, 2.2, 3.76], [2.918, 5.595, 2.321], [4.765, 2.271, 10.823], [7.307, 6.721, 5.516], [1.405, 0.975, 9.874], [8.276, 9.335, 7.772], [3.56, 2.294, 3.074], [7.469, 4.751, 10.677], [1.256, 4.027, 5.133], [1.967, 6.837, 7.548], [10.39, 9.846, 4.638], [7.31, 1.474, 6.535], [6.265, 4.127, 3.108], [10.835, 2.254, 7.662], [9.583, 5.843, 8.022], [9.86, 2.039, 0.205], [1.619, 7.9, 4.224], [2.246, 10.38, 7.046], [2.804, 9.342, 10.212], [2.591, 10.43, 2.622]]}}, "run_times": ["melt and quench on the learned potential PET-MAD-S 1.6 (with VASP's single points, to correct its pressure), 6 runs (98 atoms): 6,843 to 9,386 s each on 4 vCPUs (AMD EPYC).", "r²SCAN+rVV10 relaxation in VASP, 6 runs (98 atoms): 492 to 1,696 s each on 16 vCPUs (AMD EPYC, Intel Xeon).", "r²SCAN response to a field in VASP, 4 runs (98 atoms): 1,904 to 3,600 s each on 16 vCPUs (AMD EPYC, Intel Xeon).", "r²SCAN+rVV10 force constants in VASP, 4 runs (98 atoms): 598 to 902 s each on 16 vCPUs (AMD EPYC, Intel Xeon).", "r²SCAN+rVV10 elastic constants in VASP, 6 runs (98 atoms): 1,279 to 1,674 s each on 16 vCPUs (AMD EPYC, Intel Xeon).", "HSE06 levels in VASP, 4 runs (98 atoms): 301 to 375 s each on 16 vCPUs (AMD EPYC, Intel Xeon).", "r²SCAN optical spectrum in VASP, 4 runs (98 atoms): 830 to 1,154 s each on 16 vCPUs (AMD EPYC).", "r²SCAN response to a field in VASP (again, by damped steps, as the Born charges had missed their sum rule), 2 runs (98 atoms): 3,771 to 4,775 s each on 16 vCPUs (AMD EPYC, Intel Xeon)."]}